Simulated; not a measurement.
{"formula": "Mg8Pt2Au", "space_group": "Immm", "property": "orbital make-up of the electronic states", "method": {"name": "r²SCAN, with Löwdin's projections of the states", "program": "our DFT code", "known_error": "In our tests on 61 crystals, our DFT code and VASP agreed within 0.05 eV on a centre and 1 point on a share nine times in ten, but another choice of orbitals often changes a share by 10 to 60% of itself, and typically moves a centre by 0.1 eV, or by 0.3 for an early metal's d and 0.7 for a metal's p."}, "notes": ["Our DFT code projects the states on free atoms' orbitals, made orthogonal by Löwdin's method, and our own script averages over energy, so counts and shares are approximate.", "A shell's centre is the mean energy of the middle 80% of its filled states, over all its element's atoms, and its marks are the means around their 10% and 90% points. Its count includes its share of the bonds, so a formally empty shell has one too.", "Energies are from the Fermi level, and states are counted down to −12 eV. A shell may have gaps between its marks, so its centre is a mean and needn't be a level. Weight in a distant band can pull a mark far out, and the centre too.", "Densities of states are of both spins, and are converged to about 5%, except beside narrow peaks and in dips. Those at the Fermi level are averaged over about 0.1 eV, so beside a steep edge they take in its tail.", "These states are calculated without spin–orbit coupling, which would split Au 5d and Pt 5d."], "caution": "Some of these results are doubtful; see the notes after them.", "values": {"filled_shells": {"Pt 5d": {"electrons_per_atom": 9.5, "centre_eV": -3.41, "lower_mark_eV": -4.1, "upper_mark_eV": -2.5}, "Au 5d": {"electrons_per_atom": 9.8, "centre_eV": -5.14, "lower_mark_eV": -5.5, "upper_mark_eV": -4.4}}, "states_at_the_fermi_level_per_eV_per_atom": 0.32, "mean_states_per_eV_per_atom_in_ranges_from_the_fermi_level": {"−1.5 to 0 eV": 0.33, "−0.3 to 0 eV": 0.33, "0 to 0.3 eV": 0.33, "0 to 1.5 eV": 0.27}, "shares_at_the_fermi_level_percent": {"Pt 5d": 7, "Au 5d": 1, "the rest": 92}, "states_at_the_fermi_level_per_eV_per_atom_of_its_element": {"Pt 5d": 0.13, "Au 5d": 0.047}}, "structure": {"cell": {"a": 4.404, "b": 7.261, "c": 12.701}, "sites": [["Mg", "4g", 0, 0.3087, 0], ["Mg", "4i", 0, 0, 0.1489], ["Mg", "8l", 0, 0.2186, 0.3398], ["Pt", "4j", 0.5, 0, 0.3117], ["Au", "2b", 0, 0.5, 0.5]], "relaxed_in": "r²SCAN", "starting_structure": "a calculated one from the Alexandria database"}, "ground_state": {"method": "r²SCAN", "program": "our DFT code", "energy_above_hull_meV_per_atom": 29, "magnetic_order": "none"}, "notes_on_the_results": {"notes": ["Within 1.5 eV of the Fermi level the density of states, per eV and atom and averaged over about 0.1 eV, is highest (0.37) at −0.70 eV. Within 1.5 eV of the Fermi level it is lowest (0.18) at +1.35 eV.", "The rest of the states lies in shells that aren't named, such as most elements' outer s, or in no orbital, as between the atoms. At the Fermi level it is so large that the named shells are a poor description. Most metals' empty p shells aren't projected on, so their neighbours' counts and shares take in part of that weight."]}, "run_times": {"this_property": ["Our DFT code, r²SCAN single point with density of states (11 atoms, 9×9×9 k-mesh, 16×16×16 k-mesh for the density of states): 79 s on 16 vCPUs (Intel Xeon)."]}}